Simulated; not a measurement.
{"series": "Ions by the loss of Cl from BCl₃₋ₙ(OH)ₙ, in the gas", "what_changes": "the number of Cl ligands that OH replaces, n", "about": "These values are gathered from the members' own records, and the series may have further members that aren't given here. A pair of members is compared in the methods that have both. The methods disagree on it if two put it in opposite orders, each by more than any stated margin, and it's otherwise too close to tell if one is within that margin. Signs are counted likewise. A percentage is null where the mean size is within the margin. Agreement between methods doesn't show that they're right.", "quantities": [{"quantity": "the threshold at 0 K of dissociative attachment, with the electron on what is lost, in eV", "methods_and_checks": ["A threshold is the least energy that an electron has to bring for the parts at rest, with no barrier or resonance calculated, and a negative one means that the step gives out energy. Single points in PySCF, in a triple-zeta basis with diffuse functions (quadruple zeta for CCSD(T)), on ωB97X-D3(BJ) structures, with a shared spin–orbit shift and, unless the value is vertical, zero-point energy. A member may never have been made. Each ion has the lowest form that any start reached. Other isomers weren't searched for, and may lie lower. Thresholds of attachment aren't checked against measurements."], "members": [{"member": "e⁻ + BCl3 → BCl2 + Cl⁻", "ωB97M-V": 1.58, "PBE0-D3(BJ)": 1.49, "r²SCAN-D4": 1.37, "B2GP-PLYP-D3(BJ)": 1.5, "CCSD(T)": 1.52}, {"member": "e⁻ + BCl2(OH) → BCl(OH) + Cl⁻", "ωB97M-V": 1.64, "PBE0-D3(BJ)": 1.55, "r²SCAN-D4": 1.44, "B2GP-PLYP-D3(BJ)": 1.55, "CCSD(T)": 1.59}, {"member": "e⁻ + BCl(OH)2 → B(OH)2 + Cl⁻", "ωB97M-V": 1.71, "PBE0-D3(BJ)": 1.63, "r²SCAN-D4": 1.53, "B2GP-PLYP-D3(BJ)": 1.62, "CCSD(T)": 1.67}], "agreement": {"margin": 0.05, "all methods": {"on_each_member's_sign": {"agree": 3, "disagree": 0}, "on_each_pair's_order": {"agree": 2, "disagree": 0, "too_close_to_tell": 1}}, "PBE0-D3(BJ) against ωB97M-V": {"on_each_member's_sign": {"agree": 3, "disagree": 0}, "on_each_pair's_order": {"agree": 3, "disagree": 0}, "mean_difference": -0.0867, "mean_absolute_difference_as_percent_of_the_mean_size": 5.3, "mean_absolute_difference_in_changes_between_members_as_percent_of_their_mean_size": 7.7}, "r²SCAN-D4 against ωB97M-V": {"on_each_member's_sign": {"agree": 3, "disagree": 0}, "on_each_pair's_order": {"agree": 3, "disagree": 0}, "mean_difference": -0.197, "mean_absolute_difference_as_percent_of_the_mean_size": 12.0, "mean_absolute_difference_in_changes_between_members_as_percent_of_their_mean_size": 23.1}, "B2GP-PLYP-D3(BJ) against ωB97M-V": {"on_each_member's_sign": {"agree": 3, "disagree": 0}, "on_each_pair's_order": {"agree": 2, "disagree": 0, "too_close_to_tell": 1}, "mean_difference": -0.0867, "mean_absolute_difference_as_percent_of_the_mean_size": 5.3, "mean_absolute_difference_in_changes_between_members_as_percent_of_their_mean_size": 7.7}, "CCSD(T) against ωB97M-V": {"on_each_member's_sign": {"agree": 3, "disagree": 0}, "on_each_pair's_order": {"agree": 3, "disagree": 0}, "mean_difference": -0.05, "mean_absolute_difference_as_percent_of_the_mean_size": 3.0, "mean_absolute_difference_in_changes_between_members_as_percent_of_their_mean_size": 15.4}}}, {"quantity": "the threshold at 0 K of dissociative ionisation, in eV", "methods_and_checks": ["A threshold is the least energy that an electron has to bring for the parts at rest, with no barrier or resonance calculated, and a negative one means that the step gives out energy. Single points in PySCF, in a triple-zeta basis with diffuse functions (quadruple zeta for CCSD(T)), on ωB97X-D3(BJ) structures, with a shared spin–orbit shift and, unless the value is vertical, zero-point energy. A member may never have been made. Each ion has the lowest form that any start reached. Other isomers weren't searched for, and may lie lower. The check that follows covers only the members that are marked as within it. On 16 measured thresholds of dissociative ionisation (of halomethanes, three hydrides and three carbonyls), ωB97M-V is off by a mean of 0.25 eV (2.1%), which passes the limit of 3% that was set beforehand, as do its trends."], "members": [{"member": "e⁻ + BCl3 → BCl2⁺ + Cl + 2 e⁻", "ωB97M-V": 12.37, "PBE0-D3(BJ)": 12.46, "r²SCAN-D4": 12.42, "B2GP-PLYP-D3(BJ)": 12.31, "CCSD(T)": 12.39}, {"member": "e⁻ + BCl2(OH) → BCl(OH)⁺ + Cl + 2 e⁻", "ωB97M-V": 12.14, "PBE0-D3(BJ)": 12.22, "r²SCAN-D4": 12.21, "B2GP-PLYP-D3(BJ)": 12.09, "CCSD(T)": 12.19}, {"member": "e⁻ + BCl(OH)2 → B(OH)2⁺ + Cl + 2 e⁻", "ωB97M-V": 11.93, "PBE0-D3(BJ)": 12.0, "r²SCAN-D4": 12.02, "B2GP-PLYP-D3(BJ)": 11.88, "CCSD(T)": 12.0}], "agreement": {"margin": 0.05, "all methods": {"on_each_member's_sign": {"agree": 3, "disagree": 0}, "on_each_pair's_order": {"agree": 3, "disagree": 0}}, "PBE0-D3(BJ) against ωB97M-V": {"on_each_member's_sign": {"agree": 3, "disagree": 0}, "on_each_pair's_order": {"agree": 3, "disagree": 0}, "mean_difference": 0.08, "mean_absolute_difference_as_percent_of_the_mean_size": 0.7, "mean_absolute_difference_in_changes_between_members_as_percent_of_their_mean_size": 4.5}, "r²SCAN-D4 against ωB97M-V": {"on_each_member's_sign": {"agree": 3, "disagree": 0}, "on_each_pair's_order": {"agree": 3, "disagree": 0}, "mean_difference": 0.07, "mean_absolute_difference_as_percent_of_the_mean_size": 0.6, "mean_absolute_difference_in_changes_between_members_as_percent_of_their_mean_size": 9.1}, "B2GP-PLYP-D3(BJ) against ωB97M-V": {"on_each_member's_sign": {"agree": 3, "disagree": 0}, "on_each_pair's_order": {"agree": 3, "disagree": 0}, "mean_difference": -0.0533, "mean_absolute_difference_as_percent_of_the_mean_size": 0.4, "mean_absolute_difference_in_changes_between_members_as_percent_of_their_mean_size": 2.3}, "CCSD(T) against ωB97M-V": {"on_each_member's_sign": {"agree": 3, "disagree": 0}, "on_each_pair's_order": {"agree": 3, "disagree": 0}, "mean_difference": 0.0467, "mean_absolute_difference_as_percent_of_the_mean_size": 0.4, "mean_absolute_difference_in_changes_between_members_as_percent_of_their_mean_size": 11.4}}}, {"quantity": "the threshold at 0 K of dissociative attachment, with the electron on what remains, in eV", "methods_and_checks": ["A threshold is the least energy that an electron has to bring for the parts at rest, with no barrier or resonance calculated, and a negative one means that the step gives out energy. Single points in PySCF, in a triple-zeta basis with diffuse functions (quadruple zeta for CCSD(T)), on ωB97X-D3(BJ) structures, with a shared spin–orbit shift and, unless the value is vertical, zero-point energy. A member may never have been made. Each ion has the lowest form that any start reached. Other isomers weren't searched for, and may lie lower. Thresholds of attachment aren't checked against measurements."], "members": [{"member": "e⁻ + BCl3 → BCl2⁻ + Cl", "ωB97M-V": 3.74, "PBE0-D3(BJ)": 3.85, "r²SCAN-D4": 3.85, "B2GP-PLYP-D3(BJ)": 3.78, "CCSD(T)": 3.61}, {"member": "e⁻ + BCl2(OH) → BCl(OH)⁻ (as loosely held pieces) + Cl", "note": "BCl(OH)⁻ has 1 stretched or broken B–Cl bond (3.95 Å). Without the long bond, its pieces are BOH (Hirshfeld charge -0.41) and Cl (Hirshfeld charge -0.59). So this value isn't comparable with an intact ion's.", "ωB97M-V": 3.14, "PBE0-D3(BJ)": 3.32, "r²SCAN-D4": 3.29, "B2GP-PLYP-D3(BJ)": 3.15, "CCSD(T)": 3.08}, {"member": "e⁻ + BCl(OH)2 → B(OH)2⁻ + Cl", "ωB97M-V": 4.73, "PBE0-D3(BJ)": 4.81, "r²SCAN-D4": 4.83, "B2GP-PLYP-D3(BJ)": 4.73, "CCSD(T)": 4.63}], "agreement": {"margin": 0.05, "all methods": {"on_each_member's_sign": {"agree": 3, "disagree": 0}, "on_each_pair's_order": {"agree": 3, "disagree": 0}}, "PBE0-D3(BJ) against ωB97M-V": {"on_each_member's_sign": {"agree": 3, "disagree": 0}, "on_each_pair's_order": {"agree": 3, "disagree": 0}, "mean_difference": 0.123, "mean_absolute_difference_as_percent_of_the_mean_size": 3.2, "mean_absolute_difference_in_changes_between_members_as_percent_of_their_mean_size": 6.3}, "r²SCAN-D4 against ωB97M-V": {"on_each_member's_sign": {"agree": 3, "disagree": 0}, "on_each_pair's_order": {"agree": 3, "disagree": 0}, "mean_difference": 0.12, "mean_absolute_difference_as_percent_of_the_mean_size": 3.1, "mean_absolute_difference_in_changes_between_members_as_percent_of_their_mean_size": 3.1}, "B2GP-PLYP-D3(BJ) against ωB97M-V": {"on_each_member's_sign": {"agree": 3, "disagree": 0}, "on_each_pair's_order": {"agree": 3, "disagree": 0}, "mean_difference": 0.0167, "mean_absolute_difference_as_percent_of_the_mean_size": 0.4, "mean_absolute_difference_in_changes_between_members_as_percent_of_their_mean_size": 2.5}, "CCSD(T) against ωB97M-V": {"on_each_member's_sign": {"agree": 3, "disagree": 0}, "on_each_pair's_order": {"agree": 3, "disagree": 0}, "mean_difference": -0.0967, "mean_absolute_difference_as_percent_of_the_mean_size": 2.5, "mean_absolute_difference_in_changes_between_members_as_percent_of_their_mean_size": 4.4}}}]}